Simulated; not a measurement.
{"formula": "Cr3C2", "space_group": "Pnma", "property": "the elastic constants, and the bulk, shear and Young's moduli", "method": {"name": "small strains, starting from the crystal as relaxed in optB88-vdW", "program": "VASP 6.6.1", "run_in": "optB88-vdW", "as_run": ["VASP strained the relaxed crystal, in optB88-vdW."], "in_general": "The cell is strained slightly along each independent direction, its atoms are relaxed, and the elastic constants are read from the stresses, in the ground state's own method and magnetic order. The moduli are Hill's means for a dense polycrystal at 0 K. They say how a perfect crystal gives at first, and nothing of when it yields or breaks. Our DFT code, VASP or ABINIT gives the forces and stresses, and our own scripts fit the constants to them. Outside our DFT code they also relax the atoms, and they correct VASP's stress for its cutoff."}, "notes": ["VASP strained the relaxed crystal, in optB88-vdW."], "structure": {"cell": {"a": 5.483, "b": 2.794, "c": 11.449}, "sites": [["Cr", "4c", 0.0148, 0.25, 0.0967], ["Cr", "4c", 0.188, 0.25, 0.7262], ["Cr", "4c", 0.3679, 0.25, 0.9312], ["C", "4c", 0.096, 0.25, 0.2964], ["C", "4c", 0.2394, 0.25, 0.5479]], "relaxed_in": "optB88-vdW", "starting_structure": "a measured one from the Crystallography Open Database"}, "values": {"bulk_modulus_in_GPa": 320, "shear_modulus_in_GPa": 164, "Young's_modulus_in_GPa": 421}, "notes_on_the_results": {"notes": ["Elastic constants in GPa (atoms relaxed under strains of about 2%, x along a and y in the plane of a and b): C₁₁ = 470, C₁₂ = 219, C₁₃ = 240, C₂₂ = 558, C₂₃ = 223, C₃₃ = 490, C₄₄ = 223, C₅₅ = 120, C₆₆ = 233.", "A polycrystal, by Hill's mean: bulk modulus 320 GPa, shear modulus 164 GPa, Young's modulus 421 GPa, Poisson's ratio 0.28."]}, "run_times": {"this_calculation": ["The learned potential PET-OMat, finite-difference Hessian to precondition DFT's relaxation, 6 runs (20 atoms): 14 to 15 s each on 4 vCPUs (AMD EPYC), summing to 85 s.", "VASP, optB88-vdW relaxation in a fixed cell for the elastic constants, 6 runs (20 atoms, 1,155 k-points): from 62 min (4 steps) to 3.2 h (12 steps) on 32 vCPUs, summing to 9.9 h.", "Together these used 318 vCPU-hours."]}}